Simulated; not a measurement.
{"formula": "CdZn3Se4", "space_group": "Amm2", "property": "point defect", "of": {"defect": "In on Cd's site"}, "method": {"name": "r²SCAN+rVV10 supercell at one k-point, searched from several starting structures in PBEsol, corrected for its size, and set against HSE06's band edges", "program": "VASP 6.6.1, with our DFT code for the band edges and the permittivity, and pydefect 0.10.1 for the correction"}, "notes": ["Charges from +1 to −1 were calculated, in a supercell of 48 atoms whose images lie 10.8 Å apart. There, at one mean-value k-point, away from Γ, VASP relaxed twelve defect structures with PBEsol, and then, with r²SCAN+rVV10, the best at each charge that the defect held. A relaxation stops, often at its first step in the second functional, once it is predicted to gain under 4 meV more in the first or 8 meV in the second, and that gain is counted. One that runs out of steps may have up to 50 meV left. The size correction (after Kumagai and Oba) uses a static permittivity of 9.6 to 9.7 by axis.", "Only the nearest neighbours are listed, so longer bonds may be left out.", "The remaining notes are on the crystal's structure and ground state.", "The gap in r²SCAN+rVV10 is typically 20 to 30% too narrow, by our tests."], "caution": "The crystal's structure or ground state is in some doubt; see the notes after the results.", "structure": {"cell": {"a": 4.057, "b": 8.147, "c": 11.548}, "sites": [["Cd", "2a", 0, 0, 0], ["Zn", "2a", 0, 0, 0.4969], ["Zn", "4e", 0.5, 0.2486, 0.2477], ["Se", "2b", 0.5, 0, 0.3722], ["Se", "2b", 0.5, 0, 0.8606], ["Se", "4d", 0, 0.2381, 0.6284]], "relaxed_in": "r²SCAN+rVV10", "starting_structure": "a calculated one from the Materials Project"}, "values": {"host_band_gap_eV": 2.03, "stable_charges": [1, 0], "transition_levels": [{"charges": "+1/0", "above_valence_band_eV": 2.01, "below_conduction_band_eV": 0.02, "kind": "shallow donor"}], "formation_energy_with_fermi_level_at_valence_band_top_eV": {"+1": -1.23, "0": 0.78, "-1": 3.56}, "formation_energy_with_fermi_level_in_mid_gap_eV": -0.21, "growth_for_these_energies": {"favours_the_defect": "most", "chemical_potentials_from_elements_at_0_K_eV": {"In": 0.0, "Cd": -0.14}, "in_equilibrium_with": ["the phases into which the crystal would decompose, in its place", "solid CdSe from the Materials Project", "solid InSe from the Materials Project"]}}, "ground_state": {"method": "r²SCAN+rVV10", "program": "our DFT code", "energy_above_hull_meV_per_atom": 19, "magnetic_order": "none"}, "notes_on_the_results": {"notes": ["Aligned by the mean electrostatic potential, HSE06's valence-band top lies 0.30 eV below r²SCAN+rVV10's, and its conduction-band bottom 0.27 eV above r²SCAN+rVV10's, whose gap is 1.46 eV with the supercell's settings. Unless it is said below, a deep level stays put while those edges move, so its depth changes by that edge's shift.", "The level (+1/0) is shallow: no deeper state of its electron was found by a search that began in PBEsol, and a hydrogen-like model with a calculated band mass of 0.13 free-electron masses binds it by roughly 0.019 eV. No negative state was found to be stable in the gap (though the crossing (+1/−1) lies only 0.36 eV inside the conduction band).", "At a charge of +1, it has 4 Se at 2.58 Å, where Cd had 4 Se at 2.59 Å.", "At a charge of −1 it or the atoms near it can rearrange, but the best such structure that was found misses being stable by 0.74 eV where it comes nearest: it has 3 Se at 2.73 Å, 1 Cd at 3.02 Å and 2 Zn at 3.05 to 3.10 Å, where Cd had 4 Se at 2.59 Å (of which 1 Se is now 3.33 Å away), and lies 1.3 Å off the site.", "These energies put the crystal 19 meV per atom above its competing phases of other formulas, which is within the functional's error, so it is taken as level with them, which narrows the chemical potentials' range or fixes them.", "With the Fermi level less than 1.23 eV above the valence-band top its energy is below zero, so it would form until it had pushed the Fermi level back.", "The remaining notes are on the crystal's structure and ground state.", "Another structure of this formula, one from the Materials Project in space group P-43m, lies 6 meV per atom below the crystal."], "on_the_method": {"known_error": "Twenty donors' levels were 0.15 eV from measured ones on average, but the seven deeper than 0.1 eV were 0.4 off and the worst 1.4; formation energies were 0.5 eV off for Schottky and Frenkel pairs, nearly all in halides, and a like calculation of neutral oxygen vacancies was 0.8 eV off."}}, "run_times": {"this_property": ["Our DFT code, r²SCAN single point, 2 runs (8 atoms): 9 s (54 k-points) and 20 s (224 k-points) on 4 vCPUs (AMD EPYC).", "Our DFT code, r²SCAN single point with band energies, 2 runs (8 atoms, 54 k-points): 8 s (bands at 4 k-points) and 14 s (bands at 76 k-points) on 4 vCPUs (AMD EPYC).", "Our DFT code, HSE06 single point (8 atoms, 54 k-points): 24 s on 16 vCPUs (AMD EPYC).", "Our DFT code, r²SCAN single point with band energies (8 atoms, 96 k-points, bands at 4 k-points): 11 s on 4 vCPUs (Intel Xeon).", "Our DFT code, r²SCAN DFPT Γ-point phonons, permittivity and Born charges with their ground state (8 atoms, 80 k-points, 539-point k-mesh for the density and further k-points of its own for the field's response): 2.6 min on 16 vCPUs (Intel Xeon).", "pydefect, finite-size charge corrections, 17 runs: 2 to 3 s each on 4 vCPUs, summing to 37 s.", "Its runs, timed or not, include those on the perfect crystal, and any on an element, but not those behind its hull of competing phases."]}}